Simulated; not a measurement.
{"formula": "V5O9", "space_group": "P-1", "property": "relaxed structure and ground state", "method": {"name": "AM05", "program": "VASP 6.6.1", "in_general": "The crystal is relaxed with density functional theory in VASP, a plane-wave PAW code, using AM05, a GGA functional, with spin. DFT starts from a learned potential's guess (PET-MAD or PET-OMat) where that lies near the starting structure, and from the starting structure too where the guess goes far. A few collinear magnetic orders are tried wherever a moment survives, and the relaxation keeps the starting symmetry unless such an order lowers it. All this is at 0 K, for perfectly ordered crystals, without zero-point energy, spin–orbit coupling, a Hubbard U or long-range dispersion forces. VASP gives the energies, forces and stresses, and our own optimiser moves the atoms and the cell, with the stress corrected for the finite cutoff.", "caveats": ["The ground state's runs didn't search the filling of the open d or f shell, so a state of lower energy, perhaps with a gap, may have been missed."]}, "values": {"volume_Å3_per_atom": 9.82, "density_g_per_cm3": 4.81, "band_gap_eV": 0.0, "magnetic_order": "ferromagnetic", "net_spin_moment_μB_per_formula_unit": 6.99, "largest_atomic_spin_moment_μB": 1.19}, "structure": {"cell": {"a": 5.444, "b": 6.987, "c": 8.303, "alpha": 69.14, "beta": 75.27, "gamma": 70.65}, "sites": [["V", "1a", 0, 0, 0], ["V", "1c", 0, 0.5, 0], ["V", "2i", 0.2857, 0.1712, 0.5801], ["V", "2i", 0.2814, 0.6743, 0.5745], ["V", "2i", 0.3415, 0.6661, 0.2047], ["V", "2i", 0.3431, 0.1614, 0.206], ["O", "2i", 0.0271, 0.6862, 0.7595], ["O", "2i", 0.0625, 0.7052, 0.4199], ["O", "2i", 0.0891, 0.6933, 0.0778], ["O", "2i", 0.2584, 0.9654, 0.1393], ["O", "2i", 0.285, 0.991, 0.8008], ["O", "2i", 0.31, 0.9705, 0.4594], ["O", "2i", 0.3746, 0.3481, 0.9778], ["O", "2i", 0.4095, 0.3512, 0.3219], ["O", "2i", 0.414, 0.3668, 0.6339]], "relaxed_in": "AM05", "starting_structure": "a measured one from the Crystallography Open Database", "before_relaxation": {"space_group": "P-1", "cell": {"a": 5.472, "b": 7.002, "c": 8.352, "alpha": 69.5, "beta": 75.09, "gamma": 71.01}, "sites": [["V", "1a", 0, 0, 0], ["V", "1c", 0, 0.5, 0], ["V", "2i", 0.2776, 0.1763, 0.5753], ["V", "2i", 0.2829, 0.6731, 0.5795], ["V", "2i", 0.3466, 0.6634, 0.203], ["V", "2i", 0.35, 0.1549, 0.208], ["O", "2i", 0.0272, 0.6879, 0.7593], ["O", "2i", 0.063, 0.7005, 0.4184], ["O", "2i", 0.085, 0.6939, 0.0793], ["O", "2i", 0.2566, 0.9657, 0.1373], ["O", "2i", 0.2822, 0.9892, 0.8004], ["O", "2i", 0.3109, 0.9667, 0.4596], ["O", "2i", 0.3743, 0.3509, 0.977], ["O", "2i", 0.4056, 0.3499, 0.3226], ["O", "2i", 0.4173, 0.3655, 0.6333]]}}, "measured": ["Measured at an unlisted temperature: a = 5.472 Å, b = 7.002 Å, c = 8.352 Å, α = 69.50°, β = 75.09° and γ = 71.01° (Journal of Solid State Chemistry, 1991; COD 1008536). The relaxed volume is 1.6% smaller. In the measured cell, the relaxed fractional coordinates put every atom within 0.07 Å of its measured place."], "notes_on_the_results": {"notes": ["Relaxed V₅O₉: space group P-1, 28 atoms in the primitive cell, 9.82 Å³ per atom, 4.81 g/cm³", "Neighbours: V1, V2, V3, V4, V5 and V6 have 6 O at 1.79 to 2.13 Å [VO₆ octahedron, uneven bonds, angles 77 to 106°]. O1, O2, O3, O4, O5 and O7 have 3 V at 1.79 to 2.07 Å. O6 and O9 have 4 V at 1.94 to 2.10 Å. O8 has 4 V (2 at 2.01, 1 at 2.05 and 1 at 2.13 Å). The shortest V–V distance is 2.74 Å.", "Elemental O couldn't be calculated in AM05, so there is no formation energy.", "Magnetism: ferromagnetic, with a net moment of 6.99 μB per formula unit (μ₀M = 0.593 T). The moments within atomic spheres, whose radii are about 0.4 of each atom's shortest bond and so grow with it, are V1 1.16, V2 1.19, V3 0.96, V4 1.03, V5 1.05, V6 1.13, O1 −0.07, O2 −0.06, O3 −0.05, O4 −0.07, O5 −0.06, O7 −0.06 μB.", "This is the lowest state found from 25 collinear starts. On the structure relaxed from parallel spins, rougher runs with fewer k-points give the states these energies in meV per V, by the share of pairs that are opposed: parallel, 0; all of V3–V4 at 2.74 Å, none of V3–V6 at 2.90 Å, none of V4–V5 at 2.97 Å, all of V3–V4 at 3.34 Å, none of V2–V4 at 3.43 Å and none of V4–V6 at 3.46 Å, +23; none of V3–V4 at 2.74 Å, all of V3–V6 at 2.90 Å, none of V4–V5 at 2.97 Å, none of V3–V4 at 3.34 Å, none of V2–V4 at 3.43 Å and none of V4–V6 at 3.46 Å, +30. With each relaxed and with the full k-points, the best other state lies 18.4 meV per V higher. The list leaves out further states, from +35 up.", "Band gap (AM05): none, so it is a metal. The density of states at the Fermi level, averaged over about 0.1 eV, is 0.50 per eV per atom. Its spin polarisation is 92%, in favour of the majority spin. It is on the verge of being a half-metal, and isn't counted as one: the minority spin has a gap of 2.60 eV, with the Fermi level within 0.05 eV of its upper edge."]}, "run_times": {"this_calculation": ["The learned potential PET-OMat, first guess at the structure, which DFT may not use (28 atoms): 11 s on 4 vCPUs (AMD EPYC).", "VASP, AM05 single point, 33 runs: from 2.3 min (28 atoms, 60 k-points, light settings) to 5.9 h (56 atoms, 32 k-points, spin-polarised, light settings) on 32 vCPUs, summing to 23 h.", "The learned potential PET-OMat, finite-difference Hessian to precondition DFT's relaxation, 4 runs: from 13 s (28 atoms) to 19 s (56 atoms) on 4 vCPUs, summing to 65 s.", "VASP, AM05 relaxation, 4 runs (spin-polarised): from 73 min (28 atoms, 90 k-points, 7 steps) to 8.2 h (28 atoms, 90 k-points, 18 steps) on 32 vCPUs (AMD EPYC), summing to 21 h.", "VASP, AM05 single point with band energies (28 atoms, 192 k-points, bands at 304 k-points, spin-polarised): 88 min on 32 vCPUs (AMD EPYC).", "Together these used 1460 vCPU-hours."]}}